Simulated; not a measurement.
{"formula": "Nb4SnC2Se", "space_group": "P-6m2", "property": "orbital make-up of the electronic states", "method": {"name": "r²SCAN, with Löwdin's projections of the states", "program": "our DFT code", "known_error": "In our tests on 61 crystals, our DFT code and VASP agreed within 0.05 eV on a centre and 1 point on a share nine times in ten, but another choice of orbitals often changes a share by 10 to 60% of itself, and typically moves a centre by 0.1 eV, or by 0.3 for an early metal's d and 0.7 for a metal's p."}, "notes": ["Our DFT code projects the states on free atoms' orbitals, made orthogonal by Löwdin's method, and our own script averages over energy, so counts and shares are approximate.", "A shell's centre is the mean energy of the middle 80% of its filled states, over all its element's atoms, and its marks are the means around their 10% and 90% points. Its count includes its share of the bonds, so a formally empty shell has one too.", "Energies are from the Fermi level, and states are counted down to −17 eV. A shell may have gaps between its marks, so its centre is a mean and needn't be a level. Weight in a distant band can pull a mark far out, and the centre too.", "Densities of states are of both spins, and are converged to about 5%, except beside narrow peaks and in dips. Those at the Fermi level are averaged over about 0.1 eV, so beside a steep edge they take in its tail.", "The rest of the states lies in shells that aren't named, such as most elements' outer s, or in no orbital, as between the atoms. Most metals' empty p shells aren't projected on, so their neighbours' counts and shares take in part of that weight.", "These states are calculated without spin–orbit coupling, which would split Se 4p and Sn 5p."], "values": {"filled_shells": {"Nb 4d": {"electrons_per_atom": 4.1, "centre_eV": -3.62, "lower_mark_eV": -8.5, "upper_mark_eV": -0.7}, "Sn 5s": {"electrons_per_atom": 1.4, "centre_eV": -7.97, "lower_mark_eV": -10.3, "upper_mark_eV": -3.9}, "Sn 5p": {"electrons_per_atom": 2.7, "centre_eV": -3.5, "lower_mark_eV": -7.6, "upper_mark_eV": -1.2}, "C 2p": {"electrons_per_atom": 3.2, "centre_eV": -4.82, "lower_mark_eV": -6.1, "upper_mark_eV": -3.4}, "Se 4p": {"electrons_per_atom": 4.4, "centre_eV": -5.32, "lower_mark_eV": -7.3, "upper_mark_eV": -2.7}}, "states_at_the_fermi_level_per_eV_per_atom": 0.39, "mean_states_per_eV_per_atom_in_ranges_from_the_fermi_level": {"−1.5 to 0 eV": 0.38, "−0.3 to 0 eV": 0.39, "0 to 0.3 eV": 0.45, "0 to 1.5 eV": 0.69}, "shares_at_the_fermi_level_percent": {"Nb 4d": 81, "Sn 5p": 7, "C 2p": 5, "Se 4p": 3, "Sn 5s": 1, "the rest": 4}, "states_at_the_fermi_level_per_eV_per_atom_of_its_element": {"Nb 4d": 0.63, "Sn 5s": 0.028, "Sn 5p": 0.21, "C 2p": 0.073, "Se 4p": 0.09}}, "structure": {"cell": {"a": 3.324, "c": 12.849}, "sites": [["Nb", "2g", 0, 0, 0.3499], ["Nb", "2h", "1/3", "2/3", 0.1795], ["Sn", "1a", 0, 0, 0], ["C", "2i", "2/3", "1/3", 0.264], ["Se", "1d", "1/3", "2/3", 0.5]], "relaxed_in": "r²SCAN", "starting_structure": "a calculated one from the Open Quantum Materials Database"}, "ground_state": {"method": "r²SCAN", "program": "our DFT code", "energy_above_hull_meV_per_atom": 32, "magnetic_order": "none"}, "notes_on_the_results": {"notes": ["Within 1.5 eV of the Fermi level the density of states, per eV and atom and averaged over about 0.1 eV, is highest (0.92) at +1.35 eV. Within 1.5 eV of the Fermi level it is lowest (0.21) at the lower end of that range."]}, "run_times": {"this_property": ["Our DFT code, r²SCAN single point with density of states (8 atoms, 432 k-points, 2,645-point k-mesh for the density of states): 51 s on 4 vCPUs (AMD EPYC)."]}}